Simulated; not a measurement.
{"formula": "CrPd4Au", "space_group": "Pmmm", "property": "magnetocrystalline anisotropy and orbital moments", "method": {"name": "r²SCAN with spin–orbit coupling, in the projected form, by second variation, summed by tetrahedra", "program": "dft", "known_error": "On 20 ferromagnetic metals in our tests, given their measured structures and orders, it had the measured easy direction for 16 and the anisotropy constant within a factor of two for 10, but another order can reverse its sign. r²SCAN has no unique form for spins that can tilt. On 60 random magnets with small cells, in the DFT code but with smearing, older PAW data and coarser k-meshes, the spin–orbit part in its multicollinear form, which we trust less, differed from the projected form's by a median of 21%, and had the other sign for 6. In the projected form, second variation came within 10% of self-consistent runs for 56 of the 58 of those that had both."}, "notes": ["With so heavy an element, second variation can be a third off a self-consistent result.", "The anisotropy is for 0 K, and includes the dipolar energy. We haven't tested the orbital moments against measurements.", "An element's sites are numbered as they come in the structure.", "The remaining notes are on the crystal's structure and ground state.", "r²SCAN puts the magnetic metals Cr, Fe and Co too low in energy beside many of their compounds, so one that has been made can seem unstable, most of all where that element is among its competing phases.", "r²SCAN can give a metal moments that are too large, or that the real one lacks, and can choose the wrong order."], "values": {"anisotropy_constant_MJ_per_m3": 0.31, "anisotropy_energy_meV_per_magnetic_atom": 0.18, "easy_axis": "a", "hard_axis": "c", "direction_is_clear_of_the_k_point_error": true, "orbital_moments_μB": {"spins along a": {"Cr": 0.037, "Pd1": 0.027}, "spins along b": {"Cr": 0.019, "Pd1": 0.022}}}, "structure": {"cell": {"a": 2.813, "b": 3.876, "c": 8.376}, "sites": [["Cr", "1a", 0, 0, 0], ["Pd", "2q", 0, 0, 0.3244], ["Pd", "2t", 0.5, 0.5, 0.1595], ["Au", "1h", 0.5, 0.5, 0.5]], "relaxed_in": "r²SCAN", "starting_structure": "a calculated one from the Alexandria database"}, "ground_state": {"method": "r²SCAN", "program": "dft", "energy_above_hull_meV_per_atom": 22, "magnetic_order": "antiferromagnetic"}, "notes_on_the_results": {"notes": ["In the calculated order, spins are opposed in all of the Cr–Cr pairs at 2.81 Å and in all at 3.88 Å. The real crystal's pattern can be another.", "Spin–orbit coupling is added to the collinear state by second variation. In r²SCAN the spin moments within atomic spheres are Cr ±3.28, Pd1 ±0.12 μB.", "The easiest direction is a. Spins along b cost 0.179 meV per magnetic atom more, and along c, the hardest, 0.458. The barrier between the first two is K = 0.315 MJ/m³, to within about 0.092 from the k-points and how they are summed.", "In meV per magnetic atom, the energy along b less that along a is made of +0.134 from spin–orbit coupling in second variation with smearing, +0.105 from removing the smearing and −0.060 from the dipolar fields between the atoms (without a sample's shape). Half the change in each element's spin–orbit energy is Cr −0.011, Pd +0.322, Au −0.166. That splits what two elements cause together equally between them, and would add up to the first part if second order were exact. The shares leave out what removing the smearing adds, so they are at best a rough guide to which element causes the anisotropy.", "Orbital moments are means over a site's atoms, projected on orthogonalised (Löwdin) atomic orbitals, in second variation, and positive where parallel to the atom's spin.", "The dipolar part is summed over the spin density of the run without spin–orbit coupling. It leaves out each atom's field on itself, taking an atom to be all the points that lie nearest to it.", "In its projected form, r²SCAN sees the spin density only along the direction that is being tested, so a tilt of the spins away from that direction has no exchange field.", "The finest k-mesh has 6,912 points. The directions' energies are summed on it by tetrahedra, which have no smearing but converge more slowly with the k-mesh. The density, the spin and orbital moments and the elements' shares have a Gaussian smearing of 0.1 eV. The PAW data and the cutoff, of 528 eV, are the defaults of the DFT code."]}, "run_times": {"this_property": ["r²SCAN single point (12 atoms, 256 k-points, spin-polarised): 48 s on 8 vCPUs (Intel Xeon).", "NumPy and SciPy, dipolar sum over the spin density: 9 s on 8 vCPUs (Intel Xeon).", "r²SCAN single point with force-theorem magnetic anisotropy, continued from the converged state, 2 runs (12 atoms, 256 k-points, spin-polarised): 8.4 min (2,048-point k-mesh for the non-self-consistent bands) and 16 min (6,912-point k-mesh for the non-self-consistent bands) on 8 vCPUs (Intel Xeon).", "Together these used 3.4 vCPU-hours."]}}